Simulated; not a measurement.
{"step": "Ti(CH3)Cl3* → TiCl3* + CH3*", "covered_by": "Al*, 24 in the cell, or 17.1 a nm²", "face": "Al₃Ti(110)", "about": "Part of a network of reactions for the thermal atomic layer deposition of Al3Ti on itself. The slab was cut from the crystal at rev-vdW-DF2's lattice (a = 3.833, c = 8.610 Å), and is 8.1 Å thick, with its lowest 57% of atoms held and Al outermost. In rev-vdW-DF2 it had the lowest surface energy of 23 endings of 9 low-index faces that aren't polar, each in its smallest cell, at chemical potentials midway between those of the film's equilibria with its two neighbouring solids. In rev-vdW-DF2's tests of this slab with Cl, CO and an adatom, a finer k-mesh than the energies' moved an energy of adsorption by up to 0.03 eV (1.9%), a wider cell (where the site was the same) by 0.007 eV (0.5%), and more held layers by 0.07 eV (4.5%), where the percentages are of those energies' mean size.", "method": "Plane-wave PAW DFT in our DFT code. rev-vdW-DF2 made the structures and vibrations, from starts that learned potentials proposed, and r²SCAN+rVV10, optB88-vdW and RPBE are single points on those structures. optB88-vdW is close kin to rev-vdW-DF2, so their agreement shows little. RPBE has no dispersion, so it binds large fragments too weakly, to the slab and to each other. A star marks what is adsorbed. Energies are electronic, with no zero-point energy unless they say so. PET-MAD ran with D3 dispersion. The slab is Al66Ti18, with its lowest 48 atoms held, in a cell of 1.40 nm² by 30 Å, with a dipole correction. Its k-mesh is 2×2 shifted for structures and 3×3 shifted for energies, which are extrapolated from a Gaussian smearing of 0.2 eV. Each energy had a search for lower electronic states. rev-vdW-DF2's also tested for a magnet, and the other methods have spin only where it found one. In a bond or a structure the slab's atoms are marked (s) and the layer's (l), and z is from the slab's highest atom under the layer alone. Atoms count as bonded within 1.22 times the sum of their covalent radii plus 0.1 Å, and hollows of different stacking aren't told apart. Wavenumbers are with the slab held still, so by the reduced mass the stretch of a bond to one of its atoms is too low, by up to about half where that atom is much the lighter. The layer is held still too, so the stretch of a heavy atom's bond to one of its light atoms can be several times too low. The layer serves as the surface. Its atoms stay near their places in the lowest arrangement found in which all touch the slab, and none of the slab's moves by over about 1.8 Å. Each energy is taken against that layer alone. Whatever the equation names is added to the whole layer. Whether such a layer would form, or last at a process's temperature, isn't tested here. Each reactant and product is at its lowest found, in a cell of its own with the whole layer. But Ti(CH3)Cl3* was sought by landing the free molecule, so a lower form may lie behind a barrier. A path may pass through such a form, and the values still count from the given one.", "the_layer_alone_in_rev-vdW-DF2": {"copies_by_their_bonds": {"Al to 1 Al": 12, "Al to 5 Al": 6, "Al to 4 Al and 1 Ti": 6}, "contacts_of_bonding_length_between_copies": {"Al–Al": 72}}, "search": "The learned potential PET-MAD began 18 scans and 40 guesses with the bonds half made, and refined the lowest. DFT tried 3 of its lowest paths, and a lower one may exist. Moves between sites are taken to be faster than the step.", "known_errors": ["Against 15 barriers of small molecules on Ru, Rh, Ir and NiAl, derived from measurements (three are those of functionals that match molecular beams, one of them RPBE), the mean absolute error was 0.41 eV (46% of the mean size) in rev-vdW-DF2, 0.50 (55%) in r²SCAN+rVV10, 0.35 (39%) in optB88-vdW and 0.16 (18%) in RPBE. On average rev-vdW-DF2 put the 7 from the gas 0.56 eV (77%) too low, the 5 splittings on the surface 0.29 eV (31%) too low and the 3 recombinations 0.28 eV (22%) too high. In rev-vdW-DF2, 29 differences between them of over 0.2 eV (0.87 on average) were 58% off, and 86% had the right sign. So rev-vdW-DF2 missed our pass mark (0.2 eV and 25%, with differences under 50% off and 85% right in sign). RPBE met it. Trends between faces are barely tested. No measured case had a halogen, a precursor or a large ligand, or was on Mo or a silicide.", "In all 26 whole reactions that were checked against tabulated enthalpies (of metal halides, carbonyls and RuO₄), all four methods put the way from the gaseous precursor to the film too far uphill, by a mean 1.6 to 1.9 eV a molecule (47% to 57% of the mean size). Their spread doesn't show this error, and how it's shared among the steps is unknown.", "That check is of clean faces. Among spectators only two values were checked, water's binding among O on Ru and CO's barrier to burning among O on Rh (with 0.44 of a layer, against the measured 0.5), and the mean absolute error was 0.18 eV (20% of the mean size) in rev-vdW-DF2, 0.33 (37%) in r²SCAN+rVV10, 0.18 (21%) in optB88-vdW and 0.27 (30%) in RPBE. These are too few for a pass.", "A lower arrangement may exist. A fragment that is no step's reactant has seldom had such a start.", "Of 161 random states and tops on covered faces, a search twice as long from another seed found one lower by over 0.1 eV for 29 (18%), by 1.12 eV at most, and only a higher one for 25. It found one for 1 of the 2 that had none.", "In 14 random cases with no spin in the narrower cells, VASP's r²SCAN+rVV10 gave the saddles' heights over their two ends within 0.008 eV of this program's on average (1.0% of their mean size), and 0.04 eV at worst."], "outcome": "On the lowest proposed path DFT couldn't converge this step's saddle, so the barrier is only an estimate, which may be too high or too low. The top is no stationary point: DFT relaxed it with its reacting coordinates held where PET-MAD's path was highest, and with springs on any other bond within the adsorbate that was about to part. Its distances from the slab were held too, as a first relaxation slid away from that point or was otherwise unsound. ", "top_above_the_reactants_eV": {"clean": {"rev-vdW-DF2": 0.63, "r²SCAN+rVV10": 0.59, "optB88-vdW": 0.64, "RPBE": 0.53}}, "top_above_the_free_molecule_eV": {"clean": {"rev-vdW-DF2": -1.61, "r²SCAN+rVV10": -1.74, "optB88-vdW": -1.61, "RPBE": -0.39}}, "in_rev-vdW-DF2": {"apart": {"Ti(CH3)Cl3*": "no bond to the slab", "CH3*": "C to 1 Al"}, "at_the_top": {"bonds_to_the_slab_Å": {"Ti1–Al(l)": [3.24]}, "own_bonds_Å": {"Ti1–C2": 2.06, "C2–H3": 1.1, "C2–H4": 1.1, "C2–H5": 1.1, "Ti1–Cl6": 2.27, "Ti1–Cl7": 2.21, "Ti1–Cl8": 2.27}, "bader_charge_e": -0.38, "bader_charges_e": {"Ti1": 1.8, "C2": -0.45, "H3": 0.02, "H4": 0.0, "H5": 0.04, "Cl6": -0.63, "Cl7": -0.52, "Cl8": -0.64}, "work_function_eV": {"the_layer_alone": 4.32, "with_it": 4.83}, "wavenumbers_cm-1": "19i 4 21 27 44 54 98 113 129 136 150 180 311 384 392 480 509 523 1090 1342 1357 2910 2992 3013", "structure_Å": "Ti1 0.00 0.00 5.97; C2 1.98 -0.53 6.14; H3 2.63 0.36 6.06; H4 2.26 -1.28 5.38; H5 2.09 -0.98 7.14; Cl6 -1.01 -1.95 5.40; Cl7 -0.70 0.20 8.06; Cl8 -0.09 2.19 5.36; Al(l) -0.86 0.11 2.85"}}, "notes": ["Ti(CH3)Cl3* is bound differently on the clean face (Ti to 4 Al and 1 Ti; C to 1 Al; Cl to 1 Al (×3)), so the two faces' values are of unlike states.", "Ti(CH3)Cl3* is taken as it lands from the gas, with no full bond from its Ti to the slab. A form with one may be much lower, and may be the one in which it lands on another face.", "The two faces' tops are bound in unlike ways, so their difference includes a change of path.", "In RPBE the reactant lies above the free molecule at this structure, so barriers and rates from that state mean little there."], "doubts": ["Some of these results are doubtful; see the notes after them."], "notes_on_the_results": {"doubts": ["The clean face's top had the program's warning on its electronic state: unconfirmed state."]}, "run_times": ["a search for a fragment's layers with the learned potential PET-MAD (114 atoms): 1,811 s on 16 vCPUs (AMD EPYC).", "anneals by molecular dynamics, and relaxations with a learned potential, and not DFT (108 atoms): 63 s on one shared H100.", "relaxations with a learned potential, and not DFT (108 atoms): 2 s on one shared H100.", "rev-vdW-DF2 relaxation of a slab in our DFT code, 3 runs (108 atoms): 74 to 128 s each on 16 vCPUs (AMD EPYC).", "rev-vdW-DF2 single point on a slab in our DFT code, with a search for lower electronic states, 4 runs (108 to 116 atoms): 25 to 1,152 s each on 16 vCPUs (AMD EPYC, Intel Xeon).", "a search for a fragment's poses with the learned potential PET-MAD (116 atoms): 839 s on 16 vCPUs (AMD EPYC).", "a search for a step's saddles with the learned potential PET-MAD (116 atoms): 2,386 s on 16 vCPUs (AMD EPYC).", "rev-vdW-DF2 search for a saddle and its ends in our DFT code, with the learned potential PET-MAD choosing the steps (116 atoms): 16,126 s on 16 vCPUs (Intel Xeon).", "r²SCAN+rVV10 single point on a slab in our DFT code, with a search for lower electronic states, 2 runs (108 to 116 atoms): 122 to 272 s each on 16 vCPUs (AMD EPYC, Intel Xeon).", "optB88-vdW single point on a slab in our DFT code, with a search for lower electronic states, 2 runs (108 to 116 atoms): 81 to 153 s each on 16 vCPUs (Intel Xeon).", "RPBE single point on a slab in our DFT code, with a search for lower electronic states, 2 runs (108 to 116 atoms): 51 to 120 s each on 16 vCPUs (Intel Xeon).", "rev-vdW-DF2 relaxation of a held top in our DFT code, with the learned potential PET-MAD choosing the steps (116 atoms): 478 s on 16 vCPUs (Intel Xeon).", "rev-vdW-DF2 force constants of an adsorbate by finite differences in our DFT code, 2 runs (116 atoms): 793 to 818 s each on 16 vCPUs (Intel Xeon)."]}